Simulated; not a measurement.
{"formula": "GaHfF5", "space_group": "C2/c", "property": "dielectric response", "method": {"name": "r²SCAN perturbation theory, at 0 K", "program": "dft"}, "notes": ["The indices and the reflectance, at normal incidence, hold well below the gap and above the vibrations, and the polarisability is by Clausius and Mossotti's relation. A single permittivity is a mean over directions, and the single index and the reflectance follow from the mean electronic permittivity. The principal indices are listed lowest first, and the birefringence is their spread.", "Tensors have x along a and y in the plane of a and b, and a Born tensor is that of the atom at its site's listed position, with a row for each direction of the field. An element's sites are numbered in the structure's order.", "The listed frequencies are harmonic, at Γ and transverse, with each degenerate set given once, and a negative one is imaginary. Stability away from Γ wasn't calculated.", "The values leave out spin–orbit coupling.", "The remaining notes are on the crystal's structure and ground state.", "The gap of a halide in r²SCAN is typically 25 to 35% too narrow, by our tests."], "caution": "The crystal's structure or ground state is in some doubt; see the notes after the results.", "values": {"static_permittivity": null, "electronic_permittivity": 2.54, "ionic_permittivity": null, "refractive_index": 1.59, "principal_refractive_indices": [1.577, 1.584, 1.615], "birefringence": 0.038, "reflectance_below_the_gap": 0.052, "electronic_polarisability_Å3_per_formula_unit": 9.84, "static_permittivity_tensor": null, "electronic_permittivity_tensor": [[2.54, 0, 0.06], [0, 2.51, 0], [0.06, 0, 2.56]], "born_charges_e": [{"site": "Ga", "mean": 1.78, "tensor": [[1.58, 0, 0.47], [0, 1.94, 0], [0.26, 0, 1.83]]}, {"site": "Hf", "mean": 4.93, "tensor": [[5.06, -0.44, -0.03], [0, 4.84, 0.34], [0.36, 0.21, 4.9]]}, {"site": "F1", "mean": -1.31, "tensor": [[-0.66, 0, 0.39], [0, -0.83, 0], [0.37, 0, -2.45]]}, {"site": "F2", "mean": -1.36, "tensor": [[-0.65, 0.17, 0.13], [0.05, -2.3, -0.77], [0.08, -0.89, -1.13]]}, {"site": "F3", "mean": -1.34, "tensor": [[-2.34, -0.25, -0.54], [-0.22, -0.67, -0.04], [-0.57, 0, -1.01]]}], "infrared_active_frequencies_cm-1": [-27, 51, 55, 68, 74, 83, 94, 116, 142, 148, 152, 160, 189, 210, 232, 303, 432, 442, 456, 477, 501], "permittivity_that_each_adds": null, "other_optical_frequencies_cm-1": [-46, 58, 76, 78, 101, 129, 144, 150, 168, 233, 250, 253, 285, 472, 485, 510, 596, 627], "highest_polar_longitudinal_frequency_cm-1": 594}, "structure": {"cell": {"a": 8.236, "b": 7.667, "c": 7.874, "beta": 101.73}, "sites": [["Ga", "4e", 0, 0.4652, 0.25], ["Hf", "4a", 0, 0, 0], ["F", "4e", 0, 0.9165, 0.25], ["F", "8f", 0.0661, 0.2351, 0.0988], ["F", "8f", 0.235, 0.0642, 0.5301]], "relaxed_in": "r²SCAN", "starting_structure": "a calculated one from the Alexandria database"}, "ground_state": {"method": "r²SCAN", "program": "dft", "energy_above_hull_meV_per_atom": 158, "magnetic_order": "none"}, "notes_on_the_results": {"notes": ["The static permittivity is too unsure to count as a result. A vibration at Γ is imaginary, at 46i cm⁻¹, so in r²SCAN the crystal would distort, unless zero-point motion or heat holds it. The ions' response holds only at a minimum. Moving the atoms along the vibration at 46i cm⁻¹ would lower the space group to P-1. From the electrons and the real vibrations alone, the static permittivity would be 10.1 along b, and from 10.7 to 22.6 in the plane of a and c, with a mean of 14.5. That leaves out a polar vibration that came out imaginary or at zero, so a real crystal's value may be far higher for a field along that vibration's dipole.", "The lowest optical vibration's kinetic energy is 94% F, and the highest one's 100% F.", "By site, the lowest vibration's kinetic energy is 63% F3 and 30% F1.", "The structure's symmetry forbids piezoelectricity.", "The remaining notes are on the crystal's structure and ground state.", "The crystal's relaxation moved far from the starting structure."], "on_the_method": {"known_error": "In our tests against measurements, in r²SCAN, electronic permittivities under 5, in transition metals' compounds, were typically 10% off (4 crystals)."}}, "run_times": {"this_property": ["r²SCAN DFPT Γ-point phonons, permittivity and Born charges with their ground state (14 atoms, 45 k-points, further k-points of its own for the field's response): 47 s on 16 vCPUs (Intel Xeon)."]}}